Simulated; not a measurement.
{"formula": "K3CeU3Se8", "space_group": "R-3m", "property": "band gap", "method": {"name": "HSE06, without phonons or spin–orbit coupling", "program": "dft", "known_error": "In our tests HSE06 and r²SCAN disagreed on which magnets are half-metals, as on Co₂MnSi and Co₂FeSi, and we have no test of one spin's gap against measurement."}, "notes": ["HSE06 exaggerates a metal's splitting of the spins, and can make a half-metal of one that really has no such gap, or no moments.", "The calculation keeps the crystal's symmetry, so it could miss a gap that needs orbitals or charges to order, or atoms to pair.", "The remaining notes are on the crystal's structure and ground state.", "r²SCAN leaves the 4f electron of trivalent Ce at the Fermi level, which can make an insulator a metal. A partly filled 4f shell has several states in r²SCAN, and a calculation can end in one that is up to 0.1 eV per atom above the lowest.", "A partly filled 5f shell has several states in r²SCAN, and a calculation can end in one that is up to 0.1 eV per atom above the lowest, with another gap and another ranking of the magnetic orders.", "The ground state's moments on uranium are the spins alone, without the orbital moments that spin–orbit coupling brings. The real moments on uranium, and their order, may be quite different, or they may vanish.", "r²SCAN puts the filled 5f levels of uranium too high and the empty ones too low, which can close a gap, and then makes its magnetic order unreliable.", "r²SCAN+rVV10 can give a metal moments that are too large, or that the real one lacks, and can choose the wrong order."], "caution": "The crystal's structure or ground state is in some doubt; see the notes after the results.", "structure": {"cell": {"a": 8.533, "c": 22.748}, "sites": [["K", "9d", 0.5, 0, 0.5], ["Ce", "3a", 0, 0, 0], ["U", "9e", 0.5, 0, 0], ["Se", "6c", 0, 0, 0.2632], ["Se", "18h", 0.1631, 0.8369, 0.5969]], "relaxed_in": "r²SCAN+rVV10", "starting_structure": "a calculated one from the Alexandria database"}, "values": {"band_gap_eV": 0.0, "gap_of_one_spin_eV": 3.17}, "ground_state": {"method": "r²SCAN+rVV10", "program": "dft", "energy_above_hull_meV_per_atom": 17, "band_gap_eV": 0.0, "magnetic_order": "ferromagnetic", "kind_of_order_is_decided_in_this_method": false}, "notes_on_the_results": {"notes": ["It is a half-metal in HSE06: the minority spin has a gap of 3.17 eV, with the Fermi level about 2.0 eV above the gap's lower edge.", "In r²SCAN+rVV10 it is a half-metal too.", "The remaining notes are on the crystal's structure and ground state.", "The magnetic order is undecided, since the lowest states are too close to rank with confidence.", "A distortion to a lower symmetry strains the crystal by up to 0.2%, which is averaged out in the structure that is given."]}, "run_times": {"this_property": ["HSE06 single point with band energies, with its SCF unconverged, 5 runs (15 atoms, 36 k-points, bands at 8 k-points, spin-polarised): 2.4 to 13 min each on 32 vCPUs (Intel Xeon), summing to 40 min.", "HSE06 single point with band energies, 2 runs (15 atoms, 36 k-points, bands at 8 k-points, spin-polarised): 95 to 96 min each on 32 vCPUs (Intel Xeon).", "PBEsol+U single point, 3 runs (15 atoms, 9 k-points, spin-polarised): 47 s to 6.8 min each on 4 vCPUs (Intel Xeon), summing to 11 min.", "PBEsol+U search for the lowest filling of the orbitals (15 atoms, 9 k-points, spin-polarised, light settings): 13 min on 4 vCPUs (Intel Xeon).", "Together these used 125 vCPU-hours."]}}